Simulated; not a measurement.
{"formula": "CaNi4Ga8", "space_group": "I4/mmm", "property": "optical response and colour of a metal", "method": {"name": "r²SCAN", "program": "dft", "known_error": "In our tests on 21 metals, its reflectance near 633 nm missed the measured one by 4 percentage points in the median, but by 19 to 28 in copper, TiN and AuAl₂, and in an earlier test by 38 in VN."}, "notes": ["The spectrum is that of independent particles, without local fields or spin–orbit coupling. The free electrons' damping isn't calculated, but taken as 0.1 eV. The transitions between bands are smeared by 0.1 eV, and their lifetimes, which would smooth peaks and dips, are left out.", "A reflectance is a flat surface's at normal incidence, and the colour is that of its mirror reflection in daylight. They and ε are means over polarisations. The film is free-standing and has that mean ε, and the sunlight is AM1.5G. The sphere is far smaller than the wavelength, and a value for a range is a mean over photon energy. The dip is the lowest clear local minimum from 390 to 750 nm, and its place is only rough.", "The lowest plasmon is taken as the first energy at which ε₁ rises through zero with an ε₂ under 2, or under 5 if that zero is sharp. The strongest peak of energy loss can lie far higher. Over 8 eV ε₁ often grazes zero, so the plasmon can be many eV wide, and another zero could have counted. Its energy hasn't been tested against measurement."], "structure": {"cell": {"a": 8.504, "c": 5.117}, "sites": [["Ca", "2a", 0, 0, 0], ["Ni", "8f", 0.25, 0.25, 0.25], ["Ga", "8i", 0.3425, 0, 0], ["Ga", "8j", 0.2754, 0.5, 0]], "relaxed_in": "r²SCAN", "starting_structure": "a calculated one from the Alexandria database"}, "values": {"unscreened_plasma_energy_of_free_electrons_eV": 4.4, "least_unscreened_plasma_energy_over_polarisations_eV": 3.76, "polarisation_of_plasmon_and_onset": "across c", "lowest_plasmon_eV": 15.05, "interband_onset_eV": null, "reflectance_percent": {"450 nm": 52, "550 nm": 49, "633 nm": 54, "650 nm": 56}, "permittivity_at_633_nm": {"ε1": -1.3, "ε2": 17}, "dip_in_reflectance": {"wavelength_nm": 550, "reflectance_percent": 49}, "interband_ε2": {"0.5 eV": 64, "0.75 eV": 54, "1 eV": 46, "1.25 eV": 32, "1.5 eV": 23, "2 eV": 16, "3 eV": 19, "5 eV": 11}, "plasmonic_quality_−ε1/ε2_at_633_nm": 0.08, "colour_CIELAB": {"L*": 76, "a*": 2, "b*": -2, "C*": 3}, "sunlight_absorbed_by_an_opaque_piece_percent": 40, "daylight_through_a_10_nm_film_percent": 25, "width_of_hyperbolic_range_eV": 0.0, "absorption_of_a_small_sphere_in_water_um2_per_um3": {"400 to 700 nm": 13, "700 to 1350 nm": 4.8}, "mean_interband_ε2_from_800_to_2500_nm": 42}, "ground_state": {"method": "r²SCAN", "program": "dft", "energy_above_hull_meV_per_atom": 73, "magnetic_order": "none"}, "notes_on_the_results": {"notes": ["The free electrons' plasma energy is 4.40 eV (4.7 across c and 3.8 along c). The plasmon is given for light polarised across c, where the crystal conducts best. That polarisation's ε₁ first rises through zero at 2.15 eV, but with an ε₂ of 16 that is too damped to count as a plasmon. The lowest zero that is sharp, or has little loss, is the plasmon at 15.05 eV.", "For light polarised across c, the ε₂ of the transitions between bands is already over 1 at 0.3 eV, the lowest energy that is looked at, so no onset is given. A clear window, in which it stays under 1 just above the plasmon, is looked for only where the plasmon lies under 5 eV.", "At 633 nm, by axis, ε is −4.5 + 16i across c and 5.0 + 19i along c. Depending on the polarisation, it reflects 56% across c and 49% along c, a contrast of 7 points.", "The absorption of a small sphere of it in water has no strong, clear peak between 0.5 and 5 eV, but rises to 48 μm² per μm³ by 5 eV. The sphere's plasmon needs ε₁ near −3.5 and a small ε₂.", "From 1.40 eV to 2.15 eV, ε₁ is negative for one polarisation and positive for another, and that is the widest of several such stretches. But to count as hyperbolic it has to be larger in size than ε₂ in both, and no such range is 0.05 eV wide. Within that stretch it comes nearest at 1.60 eV, where ε is −10 + 24i across c and 7.2 + 20i along c."]}, "run_times": {"this_property": ["r²SCAN single point with independent-particle optics (13 atoms, 320 k-points, 80-point k-mesh for the optics, 178 bands, k·p interpolation between the k-points): 2.0 min on 4 vCPUs (AMD EPYC)."]}}